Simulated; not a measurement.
{"kind": "the pinning of a ferroelectric domain wall by a point defect", "material": "HfO₂", "phase": "the polar orthorhombic phase (Pca2₁), with its long axis a, its polar and spacer layers of oxygen stacked along b, and its polar axis c. Its non-polar parent is taken as the cubic fluorite", "condition": "on its own relaxed lattice", "wall": "180° wall on (100), with the tetragonal pattern reversed and the polar layers in register", "domains": "B is A under the operation (a,b,−c) about a cation's site of the cubic fluorite. The tetragonal pattern is the oxygen columns' alternating shift along a.", "route": "As the wall moves, the threefold oxygens pass through the cations' plane, into the next tetrahedron along c.", "defect": "N in place of O, with a charge of −1", "site": "at (0.25, 0.75, 0.25) of the non-polar parent's cell. The oxygen's site has 3 cation neighbours in A and 3 in B", "method": "Plane-wave PAW DFT at 0 K, with no applied field and no zero-point energy, in our DFT code, whose builds are named with the runs below. The main method is r²SCAN+rVV10, on whose forces the structures were relaxed. The periodic cell has 192 sites and two walls, and is 42 Å long. Its vectors are held at the clean cell's, midway through a step. The defect repeats every 7.1 Å along the wall, one to 51 Å², and every energy is for that area. A uniform background balances its charge, with no correction. Its images make a charged sheet, whose field can attract a wall that is more polarisable than a domain. One wall was put at 6 places, 2.6 Å apart. At each, the defect began on its own site, wherever the switching had carried that, and its diffusion wasn't searched. Deep in a domain the defect lies 11.8 Å or more from either wall. Each time DFT relaxed it, the learned potential PET-MAD then relaxed 11 shaken copies, and DFT tried the lowest other forms that it found, and those from the wall's other places, if any. PET-MAD also relaxed up to 12 starts each time with one nearby oxygen moved by about 1 Å. DFT tried up to three low forms from those, and any like forms from the other places, short of a hop, which lowered none of the structures. Switching carries the defect along, and a wall that leaves it behind wasn't calculated. A wall's stated distance leaves out any slide or lean of under a fifth of a step. At its lowest place, the host's moves and any empty site count from a clean cell whose wall lies only about there, which can shift them by 0.1 Å or more. A climbing elastic band joins each place to the next. It began on the clean wall's path, and on another too where PET-MAD found a lower one from other orders of the moving rows. The values in r²SCAN, PBEsol, LDA and HSE06 are single points on the main method's structures, stretched to each one's own lattice, which tend to agree better than separate relaxations would. Our DFT code's energies are on a shifted 2×2×1 k-mesh, at a cutoff of 540 eV (510 in HSE06). Its search for lower electronic states was on for each of those points, which were closed shells, without spin.", "numerical_checks": "For 55 cases in AlN, GaN and ZnO, a cell of 1.5 or 2 times the area, with longer columns, changed 54 bindings by 0.012 eV on average (7% of their mean size, and 0.15 eV at most, though some under 0.04 eV rose by half or more), and one by 0.22 eV, or 46% (GaN's N vacancy with a charge of +3, which took another form in the wider cell). But the barrier through the defect, less the clean wall's, fell in 46 of the 47 that have one, on average by about 100% of its mean size, and in nine enough to change its sign. For three defects in PbTiO₃, at 2.25 times the area, those two changes were 27% and 87%. For six at HfO₂'s Pbca wall, at twice the area, they were 7% and 104%, and for a charged vacancy the second changed sign. At another of HfO₂'s (010) walls three bindings fell by 8 to 38%, most for a charged vacancy that had held the wall partway through a step. So barriers, and such bindings, hold only for the cell that is named. Other walls of fluorites, and the niobates, hadn't been compared so. In 16 cases VASP's bindings on the same structures differed by 4% on average. Three times as many shaken copies changed none of 15 defects in AlN, HfO₂ and PbTiO₃ by over 1 meV, but shakes can miss a lower form altogether. Only fluorites can have had such starts, and the method says if they did. ", "series": ["The 180° wall on (100), with the tetragonal pattern reversed and the polar layers in register, moving so that the threefold oxygens pass through the cations' plane, into the next tetrahedron along c, in HfO₂, on its own relaxed lattice, with a defect at (0.25, 0.75, 0.25) of the non-polar parent's cell, in a supercell of 192 sites, changing the defect", "The 180° wall on (100), with the tetragonal pattern reversed and the polar layers in register, moving so that the threefold oxygens pass through the cations' plane, into the next tetrahedron along c, with N in place of O, with a charge of −1, at (0.25, 0.75, 0.25) of the non-polar parent's cell, in a supercell of 192 sites, changing the crystal"], "lab_check": "No measured wall energy, barrier or binding energy was found for HfO₂ or ZrO₂, so these values are unchecked. Of the first twelve 180° walls calculated in Hf₀.₅Zr₀.₅O₂, the main method's lowest is the one that is locally Pbca, which is the one that has been imaged (PMC8814215). That is a weak test, since earlier calculations agree. A preprint's line scans find more La at two of HfO₂'s walls than in the domains (arXiv:2603.15041), and our mark, set beforehand, was that La paired with a vacancy binds by over 0.05 eV at more than half of the walls. It does so at four of the six that were calculated, one of them by only 0.07 eV, and the other two give no binding, since the vacancy hops. That too is weak, as it tests only a sign, and our rule for telling a hop was settled after those runs.", "frame": "The wall lies in the xy plane, with the domain A above it and B below, and a step moves it upwards, so that B grows. From the non-polar parent, A's cations are shifted against its anions towards +x, and B's towards −x, and at a 90° wall both towards +z as well. A row is a line of atoms along x.", "meanings": "The binding energy is how far the lowest of the wall's places lies below the defect deep in the domain that it prefers. It's about zero or negative for a defect that repels the wall. It's counted from the named site, and another may be far lower even in a domain. The highest climb is the largest rise from any place to a later one as the wall passes, where steps beyond those calculated are taken to have the clean barrier.", "binding_energy_eV": {"r²SCAN+rVV10": 0.064, "r²SCAN": 0.052, "PBEsol": 0.064, "LDA": 0.078, "HSE06": 0.056}, "energy_deep_in_B_less_that_deep_in_A_eV": {"r²SCAN+rVV10": 0.001, "r²SCAN": 0.002, "PBEsol": 0.002, "LDA": 0.001, "HSE06": 0.003}, "clean_wall's_barrier_eV": {"r²SCAN+rVV10": 0.097, "r²SCAN": 0.09, "PBEsol": 0.103, "LDA": 0.124, "HSE06": 0.097}, "barrier_of_the_step_through_the_defect_upwards_and_downwards_eV": {"r²SCAN+rVV10": [0.054, 0.258], "r²SCAN": [0.055, 0.261], "PBEsol": [0.061, 0.249], "LDA": [0.07, 0.262], "HSE06": [0.055, 0.265]}, "highest_climb_to_pass_the_defect_upwards_and_downwards_eV": {"r²SCAN+rVV10": [0.194, 0.258], "r²SCAN": [0.209, 0.261], "PBEsol": [0.185, 0.249], "LDA": [0.203, 0.262], "HSE06": [0.209, 0.265]}, "agreement": "The methods agree on the sign of the defect's binding energy to the wall, and span 33% of the largest value. The methods agree on the sign of the barrier of the step through the defect, as the mean of its two directions, less the clean wall's, and span 38% of the largest value. The methods agree on the sign of the highest climb to pass the defect, in the harder direction, less the clean wall's barrier, and span 20% of the largest value.", "as_the_wall_passes": {"states": ["defect deep in A", "wall 5.2 Å below the defect", "top of band 1", "wall 2.6 Å below the defect", "top of band 2", "wall 0.0 Å above the defect", "top of band 3", "wall 2.6 Å above the defect", "top of band 4", "wall 5.2 Å above the defect", "top of band 5", "wall 7.8 Å above the defect", "defect deep in B"], "energies_eV": {"r²SCAN+rVV10": [0.0, 0.009, 0.096, 0.014, 0.177, 0.14, 0.194, -0.064, 0.061, -0.017, 0.099, -0.003, 0.001], "r²SCAN": [0.0, 0.008, 0.084, 0.013, 0.182, 0.154, 0.209, -0.052, 0.058, -0.011, 0.097, -0.001, 0.002], "PBEsol": [0.0, 0.008, 0.094, 0.012, 0.174, 0.124, 0.185, -0.064, 0.063, -0.015, 0.106, -0.002, 0.002], "LDA": [0.0, 0.01, 0.118, 0.014, 0.183, 0.114, 0.184, -0.078, 0.075, -0.02, 0.122, -0.004, 0.001], "HSE06": [0.0, 0.008, 0.086, 0.012, 0.19, 0.154, 0.209, -0.056, 0.062, -0.012, 0.106, 0.0, 0.003]}}, "in_r²SCAN+rVV10": {"clean_wall_energy_mJ_per_m2": 268, "single_domain": {"lattice_Å": {"a": 5.231, "b": 5.018, "c": 5.043}, "change_of_polarisation_as_the_wall_passes_by_Berry_phases_µC_per_cm2": 136.1}, "deep_in_A": {"N in place of O": {"distances_to_the_nearest_counter_ions_Å": [2.0, 2.05, 2.08, 3.25], "Bader_charge": -1.7}, "furthest_move_of_a_host_atom": "Hf, by 0.08 Å"}, "deep_in_B": {"N in place of O": {"distances_to_the_nearest_counter_ions_Å": [2.0, 2.05, 2.08, 3.25], "Bader_charge": -1.7}, "furthest_move_of_a_host_atom": "Hf, by 0.08 Å"}, "at_the_lowest_of_the_wall's_places": {"N in place of O": {"distances_to_the_nearest_counter_ions_Å": [2.0, 2.07, 2.14, 3.2], "Bader_charge": -1.72}, "furthest_move_of_a_host_atom": "Hf, by 0.08 Å"}}, "from_the_last_filled_level_to_the_first_empty_one_on_the_k-mesh_deep_in_A_deep_in_B_and_at_the_lowest_place_eV": {"about": "The charged sheet bends the bands across this cell, which can narrow these by 1 eV or more, and in a squat cell its images can widen them. So they're neither the crystal's gap nor a lone defect's level.", "r²SCAN+rVV10": [3.29, 3.26, 3.29], "HSE06": [4.13, 4.11, 4.14], "with_the_walls_and_no_defect": {"r²SCAN+rVV10": 4.75, "HSE06": 5.88}}, "structure_in_r²SCAN+rVV10": {"about": "The atoms within 3.9 Å of the defect at the lowest of the wall's places, in Å from it.", "atoms": ["N 0.000 0.000 0.000", "Hf 0.600 -1.772 0.704", "Hf 0.554 0.878 -1.793", "Hf -1.924 0.852 0.376", "O -0.718 2.322 -0.820", "O -2.409 -0.963 1.121", "O 2.486 -0.022 -1.421", "O -0.108 -0.817 -2.742", "O -0.810 1.999 1.884", "O 0.772 -0.982 2.654", "O -2.625 -0.043 -1.408", "O -0.719 -2.778 -0.818", "O 1.811 2.320 -0.702", "O 1.714 1.653 1.877", "O 2.735 -0.953 1.120", "Hf 3.054 0.892 0.381", "O 1.813 -2.710 -0.716", "Hf 0.567 3.214 0.721", "Hf 0.354 0.868 3.297", "Hf -1.957 -1.788 -2.206", "O -0.819 -3.019 1.864"]}, "run_times": ["r²SCAN+rVV10 relaxation of the unit cell in our DFT code, with starts or steps proposed by the learned potential PET-MAD, and its Berry phases (12 atoms): 73 s on 8 vCPUs (AMD EPYC).", "r²SCAN+rVV10 relaxations and elastic bands of a clean wall in our DFT code, with starts or steps proposed by the learned potential PET-MAD (96 atoms): 1,931 s on 8 vCPUs (AMD EPYC).", "r²SCAN+rVV10 single points in our DFT code, with a search for lower electronic states (96 atoms): 954 s on 8 vCPUs (AMD EPYC).", "r²SCAN+rVV10 relaxations and elastic bands of the clean wall in the defect's cell, in our DFT code, with starts or steps proposed by the learned potential PET-MAD (192 atoms): 2,864 s on 32 vCPUs (AMD EPYC).", "r²SCAN+rVV10 relaxations of the defect with the wall at one place, in our DFT code, with starts or steps proposed by the learned potential PET-MAD, 8 runs (192 atoms): 305 to 485 s each on 16 vCPUs (AMD EPYC).", "r²SCAN+rVV10 relaxations in our DFT code, where the defect's forms at the wall's places differed, from each other's: 6 s on 16 vCPUs (AMD EPYC).", "a search by the learned potential PET-MAD for forms of the defect with one anion moved far, and r²SCAN+rVV10 relaxations in our DFT code of any low ones, 8 runs (192 atoms): 135 to 649 s each on 16 vCPUs (AMD EPYC, Intel Xeon, Intel Xeon 6975P-C, Intel Xeon Platinum 8488C).", "r²SCAN+rVV10 elastic bands of one step of the wall, in our DFT code, with starts or steps proposed by the learned potential PET-MAD, 5 runs (192 atoms): 1,486 to 2,024 s each on 16 vCPUs (AMD EPYC).", "r²SCAN+rVV10 single points in our DFT code, with a search for lower electronic states, 2 runs (192 atoms): 1,357 to 4,077 s each on 16 vCPUs (AMD EPYC).", "r²SCAN relaxation of the unit cell in our DFT code, with starts or steps proposed by the learned potential PET-MAD, and its Berry phases (12 atoms): 61 s on 8 vCPUs (AMD EPYC).", "r²SCAN single points in our DFT code, with a search for lower electronic states, 2 runs (192 atoms): 1,471 to 3,866 s each on 16 vCPUs (AMD EPYC).", "PBEsol relaxation of the unit cell in our DFT code, with starts or steps proposed by the learned potential PET-MAD, and its Berry phases (12 atoms): 63 s on 8 vCPUs (AMD EPYC).", "PBEsol single points in our DFT code, with a search for lower electronic states, 2 runs (192 atoms): 311 to 999 s each on 16 vCPUs (AMD EPYC).", "LDA relaxation of the unit cell in our DFT code, with starts or steps proposed by the learned potential PET-MAD, and its Berry phases (12 atoms): 55 s on 8 vCPUs (AMD EPYC).", "LDA single points in our DFT code, with a search for lower electronic states, 2 runs (192 atoms): 309 to 919 s each on 16 vCPUs (AMD EPYC).", "HSE06 relaxation of the unit cell in our DFT code, with starts or steps proposed by the learned potential PET-MAD (12 atoms): 63 s on 8 vCPUs (AMD EPYC).", "HSE06 single points in our DFT code, with a search for lower electronic states, 2 runs (192 atoms): 183 to 334 s each on one H200."]}